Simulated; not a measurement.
{"formula": "Sc2RhIrGa4", "space_group": "Amm2", "property": "relaxed structure and formation energy", "method": {"name": "r²SCAN", "program": "dft", "known_error": "On alloys and other crystals with few anions or none in our tests, it missed measured formation enthalpies by 0.05 eV per atom and volumes by 1.5% on average. Its competing phases and elements may have used any of our builds. Put on one zero, their energies agreed within 0.13 meV per atom in nine of ten, but about one magnetic run in fifty ended in another state."}, "notes": ["A learned potential took the relaxation's first steps, and DFT finished it. No distortion of lower symmetry was looked for, except any that an order of spins or orbitals brings, so the crystal may be unstable against one.", "The values with spin–orbit coupling rest on a further run, with no atom moved. All the others leave it out.", "The hull is built from a list of measured and predicted phases of these elements, in the same method. Most of those were relaxed by a learned potential and then loosely by DFT, which in a few left the potential's cell as it was.", "In our tests the cohesive energies of 22 transition metals missed by 0.4 eV per atom on average, and a compound carries its elements' errors in proportion.", "The states at the Fermi level are averaged over about 0.1 eV.", "A label such as Sc1 counts that element's sites, in the structure's order.", "The formation energy is relative to hcp Sc (ferromagnetic in r²SCAN, unlike the real metal; the moments lower that metal by about 40 meV per Sc atom), fcc Rh, fcc Ir and α-Ga.", "Our list of phases has no other structure of this formula, so none was compared."], "values": {"formation_energy_eV_per_atom": -0.803, "energy_above_hull_meV_per_atom": 34, "cohesive_energy_eV_per_atom": 4.8, "band_gap_eV": 0.0, "states_at_fermi_level_per_eV_per_atom": 0.56, "unenhanced_sommerfeld_coefficient_mJ_per_K2_per_mol_of_atoms": 1.31, "density_g_per_cm3": 8.3, "volume_Å3_per_atom": 16.6, "magnetic_order": "none", "formation_energy_with_spin_orbit_eV_per_atom": -0.801, "band_gap_with_spin_orbit_eV": 0.0, "states_at_fermi_level_with_spin_orbit_per_eV_per_atom": 0.55, "dimensions_of_bonding": 3, "is_polar": true, "nearest_neighbours_Å": {"Rh–Ga": 2.53, "Ir–Ga": 2.54, "Sc–Rh": 2.72, "Sc–Ir": 2.75}, "neighbours": {"Sc1": "3 Rh (1 at 2.72 and 2 at 2.97 Å), 10 Ga (4 at 2.92, 2 at 3.05 and 4 at 3.21 Å), 2 Ir at 3.49 Å and 2 Sc at 3.64 Å", "Sc2": "3 Ir (1 at 2.75 and 2 at 2.95 Å), 10 Ga (4 at 2.93, 2 at 3.04 and 4 at 3.24 Å), 2 Rh at 3.48 Å and 2 Sc at 3.64 Å", "Rh": "6 Ga (2 at 2.53 and 4 at 2.56 Å) and 3 Sc (1 at 2.72 and 2 at 2.97 Å)", "Ir": "6 Ga (2 at 2.54 and 4 at 2.57 Å) and 3 Sc (1 at 2.75 and 2 at 2.95 Å)", "Ga1": "1 Ir at 2.54 Å, 2 Rh at 2.56 Å, 2 Ga at 2.59 and 2.64 Å and 5 Sc (2 at 2.93, 1 at 3.05 and 2 at 3.21 Å) [2 more Ga at 3.16 Å]", "Ga2": "1 Rh at 2.53 Å, 2 Ir at 2.57 Å, 2 Ga at 2.63 and 2.64 Å and 5 Sc (2 at 2.92, 1 at 3.04 and 2 at 3.24 Å) [2 more Ga at 3.16 Å]"}, "lowest_mixture_of_other_formulas": [{"formula": "Sc6Ir5Ga7", "space_group": "P6_3/mcm", "share_of_atoms": 0.404, "formation_energy_eV_per_atom": -0.943, "structure_is_from": "OQMD"}, {"formula": "Sc2Rh3Ga9", "space_group": "C2/c", "share_of_atoms": 0.404, "formation_energy_eV_per_atom": -0.7, "structure_is_from": "Alexandria"}, {"formula": "Sc3IrGa5", "space_group": "P-62m", "share_of_atoms": 0.115, "formation_energy_eV_per_atom": -0.812, "structure_is_by_analogy": true}, {"formula": "ScRh2Ga", "space_group": "Fm-3m", "share_of_atoms": 0.077, "formation_energy_eV_per_atom": -1.038, "structure_is_from": "the Materials Project"}], "energy_above_that_mixture_meV_per_atom": 34}, "structure": {"cell": {"a": 6.56, "b": 4.206, "c": 9.63}, "sites": [["Sc", "2a", 0, 0, 0], ["Sc", "2b", 0.5, 0, 0.1633], ["Rh", "2a", 0, 0, 0.2827], ["Ir", "2b", 0.5, 0, 0.8775], ["Ga", "4c", 0.1976, 0, 0.7133], ["Ga", "4c", 0.2992, 0, 0.4477]], "relaxed_in": "r²SCAN", "before_relaxation": {"source": "a calculated one from the Open Quantum Materials Database", "space_group": "Amm2", "cell": {"a": 6.656, "b": 4.207, "c": 9.714}, "sites": [["Sc", "2a", 0, 0, 0], ["Sc", "2b", 0.5, 0, 0.1607], ["Rh", "2a", 0, 0, 0.2824], ["Ir", "2b", 0.5, 0, 0.8742], ["Ga", "4c", 0.1978, 0, 0.7113], ["Ga", "4c", 0.2991, 0, 0.4464]]}}, "notes_on_the_results": {"notes": ["No lower state came from starting with parallel or opposed spins."]}, "run_times": {"relaxation_and_ground_state": ["The learned potential PET-MAD, first guess at the structure, which DFT may not use (8 atoms): 16 s on 4 vCPUs (AMD EPYC).", "r²SCAN single point, 8 runs (8 atoms): from 14 s (288 k-points, light settings) to 37 s (750 k-points) on 4 vCPUs (AMD EPYC), summing to 3.0 min.", "r²SCAN single point, 4 runs (16 atoms, spin-polarised, light settings): from 17 s (120 k-points) to 23 s (144 k-points) on 16 vCPUs (AMD EPYC), summing to 80 s.", "r²SCAN relaxation (8 atoms, 288 k-points, 6 steps): 14 s on 16 vCPUs (AMD EPYC).", "r²SCAN single point with band energies (8 atoms, 320 k-points, bands at 286 k-points): 15 s on 16 vCPUs (AMD EPYC).", "r²SCAN single point with density of states (8 atoms, 162 k-points, 1,296-point k-mesh for the density of states): 11 s on 16 vCPUs (AMD EPYC).", "r²SCAN+SOC single point with density of states (8 atoms, 162 k-points, 1,296-point k-mesh for the density of states): 31 s on 16 vCPUs (AMD EPYC).", "Together these used 54 vCPU-minutes."]}}